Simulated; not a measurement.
{"formula": "Ca2SiO4", "space_group": "Pnma", "property": "relaxed structure and formation energy", "method": {"name": "r²SCAN", "program": "dft", "known_error": "On oxides and halides in our tests, it missed measured formation enthalpies by 0.07 eV per atom and volumes by 1% on average. Its competing phases and elements may have used any of our builds. Put on one zero, their energies agreed within 0.13 meV per atom in nine of ten, but about one magnetic run in fifty ended in another state."}, "notes": ["The hull is built from a list of measured and predicted phases of these elements, in the same method. Most of those were relaxed by a learned potential and then loosely by DFT, which in a few left the potential's cell as it was.", "A label such as Ca1 counts that element's sites, in the structure's order.", "The formation energy is relative to fcc Ca, diamond Si and O₂ molecules.", "The gap in r²SCAN is typically 20 to 30% too narrow, by our tests."], "values": {"formation_energy_eV_per_atom": -3.287, "energy_above_hull_meV_per_atom": 40, "cohesive_energy_eV_per_atom": 6.17, "band_gap_eV": 5.21, "gap_is_direct": true, "least_direct_gap_eV": 5.21, "density_g_per_cm3": 3.15, "volume_Å3_per_atom": 12.99, "magnetic_order": "none", "dimensions_of_bonding": 3, "is_polar": false, "nearest_neighbours_Å": {"Si–O": 1.62, "Ca–O": 2.26}, "neighbours": {"Ca1": "6 O (2 at 2.26, 2 at 2.31 and 2 at 2.46 Å) [CaO₆ octahedron, angles 82 to 98°]", "Ca2": "7 O (4 at 2.32 to 2.45 and 3 at 2.89 to 3.04 Å) [1 more O at 3.15 Å]", "Si": "4 O (2 at 1.62 and 2 at 1.65 Å) [SiO₄ tetrahedron]", "O1": "1 Si at 1.65 Å and 4 Ca (2 at 2.31, 1 at 2.45 and 1 at 2.89 Å)", "O2": "1 Si at 1.65 Å and 3 Ca (1 at 2.34 and 2 at 2.46 Å)", "O3": "1 Si at 1.62 Å and 3 Ca (1 at 2.26, 1 at 2.32 and 1 at 3.04 Å)"}, "shortest_distances_of_other_pairs_Å": {"Ca–Si": 3.14, "Ca–Ca": 3.48}, "lowest_mixture_of_other_formulas": [{"formula": "Ca8Si5O18", "space_group": "Pbcn", "share_of_atoms": 0.633, "formation_energy_eV_per_atom": -3.312, "structure_is_from": "the Materials Project"}, {"formula": "Ca3SiO5", "space_group": "P-1", "share_of_atoms": 0.367, "formation_energy_eV_per_atom": -3.287, "structure_is_from": "the Materials Project"}], "energy_above_that_mixture_meV_per_atom": 16}, "measured": ["Measured: density 2.97 g/cm³ (γ, 298 K).", "Measured: density 2.969 g/cm³ (olivine, X-ray cell).", "Measured: formation enthalpy -3.424 eV/atom (γ, 298 K).", "Measured: formation enthalpy -2318 kJ/mol, or -3.4322 eV/atom (γ Ca-olivine, 298 K).", "Measured: formation enthalpy -2312.6 kJ/mol (γ, 298 K).", "Measured: volume 13.72 Å³/atom (diffraction).", "Measured: volume 14.02 Å³/atom (diffraction)."], "structure": {"cell": {"a": 9.697, "b": 7.016, "c": 5.345}, "sites": [["Ca", "4a", 0, 0, 0], ["Ca", "4c", 0.1509, 0.25, 0.4906], ["Si", "4c", 0.3211, 0.25, 0.9918], ["O", "4c", 0.1527, 0.25, 0.9493], ["O", "4c", 0.3653, 0.25, 0.2894], ["O", "8d", 0.1181, 0.561, 0.3562]], "relaxed_in": "r²SCAN", "before_relaxation": {"source": "a calculated one from the Materials Project", "space_group": "P2_1/c", "cell": {"a": 6.977, "b": 5.393, "c": 9.905, "beta": 92.1}, "sites": [["Ca", "2a", 0, 0, 0], ["Ca", "2b", 0.5, 0, 0], ["Ca", "4e", 0.2083, 0.0024, 0.6577], ["Si", "4e", 0.2795, 0.5004, 0.8283], ["O", "4e", 0.11, 0.1495, 0.4077], ["O", "4e", 0.239, 0.048, 0.1634], ["O", "4e", 0.2482, 0.7024, 0.3676], ["O", "4e", 0.4876, 0.1185, 0.3718]]}}, "notes_on_the_results": {"notes": ["DFT reaches this structure both by itself and after a learned potential has taken the relaxation's first steps. No distortion of lower symmetry was looked for, except any that an order of spins or orbitals brings, so the crystal may be unstable against one.", "The crystal's relaxation began in space group P2_1/c with 28 atoms in the primitive cell, and ended within 0.03 Å of the higher symmetry of space group Pnma.", "Through its 6 O, Ca1 shares edges with 6 Ca, and corners with 2 Ca (Ca–O–Ca 105°) and 6 Si. Through its 7 O, Ca2 shares edges with 6 Ca and 2 Si, and corners with 4 Ca and 3 Si. Through its 4 O, Si shares edges with 2 Ca, and corners with 9 Ca.", "The crystal lies 40 meV per atom above another structure of this formula, a measured one (COD 9014595) in space group Pnma too but with its atoms arranged differently. That structure has a formation energy of −3.327 eV per atom and 13.7 Å³ per atom, and is listed with 28 atoms in its primitive cell. On its own mesh of k-points, that structure's gap is 4.8 eV in r²SCAN.", "No moments survive from a start with parallel spins.", "The band gap is direct, at Γ."]}, "run_times": {"relaxation_and_ground_state": ["The learned potential PET-MAD, first guess at the structure, which DFT may not use (28 atoms): 18 s on 4 vCPUs (AMD EPYC).", "r²SCAN single point, 2 runs (28 atoms, 32 k-points, spin-polarised): 12 s each on 16 vCPUs (AMD EPYC).", "r²SCAN relaxation, 4 runs (28 atoms): from 8 s (32 k-points, 2 steps) to 16 s (120 k-points, 2 steps) on 16 vCPUs (AMD EPYC), summing to 47 s.", "r²SCAN single point with band energies (28 atoms, 32 k-points, bands at 68 k-points): 16 s on 16 vCPUs (AMD EPYC).", "r²SCAN single point with band energies (28 atoms, 32 k-points, bands at 5 k-points): 16 s on 4 vCPUs (AMD EPYC).", "Together these used 25 vCPU-minutes."]}}